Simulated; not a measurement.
{"formula": "RbMg(CO3)F", "space_group": "P-62m", "property": "Pockels effect", "method": {"name": "r²SCAN perturbation theory for χ⁽²⁾, the Raman tensors, the Born charges and the vibrations at Γ, in a clamped cell at 0 K and at low optical frequency", "program": "The DFT code, with our own scripts for combining those by Veithen, Gonze and Ghosez's formula", "known_error": "In our tests on ten bulk crystals with gaps over 1.5 eV in r²SCAN, a main entry was typically 16% from the measured one and 0.6 to 1.3 times it, but three or four times off against films of AlN and GaN, and other entries were rougher."}, "notes": ["r is in Voigt's notation, with x along a and z along c. Symmetry gives the entries that aren't listed, and all change sign in the inverted crystal.", "Each largest value is over all polarisations of the light and directions of the field. The field's sense, which isn't given, is the one that makes r positive, and its parts' signs follow that.", "A field E changes the refractive index n by −n³rE/2.", "The remaining notes are on the crystal's structure and ground state.", "The gap in r²SCAN is typically 20 to 30% too narrow, by our tests."], "values": {"largest_r_pm_per_V": 1.05, "largest_n3r_pm_per_V": 4.06, "largest_n3r_over_the_permittivity_along_the_field_pm_per_V": 0.57, "of_the_largest_r": {"light_polarised": "along a", "field": "along a", "electrons_part_pm_per_V": 0.51, "ions_part_pm_per_V": 0.55, "clamped_permittivity_along_the_field": 7.14, "vibrations_that_give_most": [{"frequency_cm-1": 109, "part_pm_per_V": 0.37, "kinetic_energy": "60% on Rb, 16% on O and 15% on F"}, {"frequency_cm-1": 85, "part_pm_per_V": 0.17, "kinetic_energy": "94% on Rb"}, {"frequency_cm-1": 216, "part_pm_per_V": -0.12, "kinetic_energy": "70% on F and 20% on O"}]}, "r_pm_per_V": {"r11": 1.05}, "electrons_parts_pm_per_V": {"r11": 0.51}, "ions_parts_pm_per_V": {"r11": 0.55}, "refractive_indices_for_light_polarised": {"across c": 1.567, "along c": 1.447}}, "structure": {"cell": {"a": 9.017, "c": 3.934}, "sites": [["Rb", "3f", 0.3846, 0, 0], ["Mg", "3g", 0.7211, 0, 0.5], ["C", "1b", 0, 0, 0.5], ["C", "2d", "1/3", "2/3", 0.5], ["O", "3g", 0.1425, 0, 0.5], ["O", "6k", 0.2012, 0.6849, 0.5], ["F", "3f", 0.7233, 0, 0]], "relaxed_in": "r²SCAN", "starting_structure": "a measured one from the Crystallography Open Database"}, "ground_state": {"method": "r²SCAN", "program": "dft", "energy_above_hull_meV_per_atom": 0, "magnetic_order": "none"}, "notes_on_the_results": {"notes": ["The electrons' response keeps r²SCAN's own gap, which is about 5.6 eV on its k-mesh, though a mesh can miss the band edges. The cell is clamped, as above its acoustic resonances, so the part that a piezoelectric strain adds is left out.", "The product n³r is largest for about the same light and field as r.", "The ratio of n³r to the clamped permittivity along the field is largest for about the same light and field as r."]}, "run_times": {"this_property": ["r²SCAN DFPT Raman tensors and χ⁽²⁾ with their ground state (21 atoms, 16 k-points, 54-point k-mesh for the density and further k-points of its own for the field's response): 52 s on 16 vCPUs (Intel Xeon).", "r²SCAN DFPT Γ-point phonons, permittivity and Born charges with their ground state (21 atoms, 54 k-points, further k-points of its own for the field's response): 49 s on 16 vCPUs (AMD EPYC).", "Together these used 27 vCPU-minutes."]}}